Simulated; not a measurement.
{"formula": "Cu2PdSe3", "space_group": "C2/m", "property": "orbital make-up of the electronic states", "method": {"name": "r²SCAN, with Löwdin's projections of the states", "program": "our DFT code", "known_error": "In our tests on 61 crystals, our DFT code and VASP agreed within 0.05 eV on a centre and 1 point on a share nine times in ten, but another choice of orbitals often changes a share by 10 to 60% of itself, and typically moves a centre by 0.1 eV, or by 0.3 for an early metal's d and 0.7 for a metal's p."}, "notes": ["Our DFT code projects the states on free atoms' orbitals, made orthogonal by Löwdin's method, and our own script averages over energy, so counts and shares are approximate.", "A shell's centre is the mean energy of the middle 80% of its filled states, over all its element's atoms, and its marks are the means around their 10% and 90% points. Its count includes its share of the bonds, so a formally empty shell has one too.", "Energies are from the Fermi level, and states are counted down to −12 eV, or −17 for Se 4p. A shell may have gaps between its marks, so its centre is a mean and needn't be a level. Weight in a distant band can pull a mark far out, and the centre too.", "Densities of states are of both spins, and are converged to about 5%, except beside narrow peaks and in dips. Those at the Fermi level are averaged over about 0.1 eV, so beside a steep edge they take in its tail.", "The rest of the states lies in shells that aren't named, such as most elements' outer s, or in no orbital, as between the atoms. Most metals' empty p shells aren't projected on, so their neighbours' counts and shares take in part of that weight.", "These states are calculated without spin–orbit coupling, which would split Se 4p."], "values": {"filled_shells": {"Cu 3d": {"electrons_per_atom": 9.6, "centre_eV": -2.83, "lower_mark_eV": -4.3, "upper_mark_eV": -1.4}, "Pd 4d": {"electrons_per_atom": 8.9, "centre_eV": -3.43, "lower_mark_eV": -5.3, "upper_mark_eV": -1.6}, "Se 4p": {"electrons_per_atom": 4.5, "centre_eV": -3.58, "lower_mark_eV": -5.9, "upper_mark_eV": -0.6}}, "states_at_the_fermi_level_per_eV_per_atom": 0.69, "mean_states_per_eV_per_atom_in_ranges_from_the_fermi_level": {"−1.5 to 0 eV": 0.67, "−0.3 to 0 eV": 0.69, "0 to 0.3 eV": 0.63, "0 to 1.5 eV": 0.44}, "shares_at_the_fermi_level_percent": {"Se 4p": 60, "Cu 3d": 20, "Pd 4d": 14, "the rest": 5}, "states_at_the_fermi_level_per_eV_per_atom_of_its_element": {"Cu 3d": 0.42, "Pd 4d": 0.6, "Se 4p": 0.83}}, "structure": {"cell": {"a": 18.727, "b": 3.796, "c": 6.545, "beta": 95.52}, "sites": [["Cu", "4i", 0.0402, 0, 0.1664], ["Cu", "4i", 0.29, 0, 0.569], ["Pd", "4i", 0.3455, 0, 0.9677], ["Se", "4i", 0.0888, 0, 0.8378], ["Se", "4i", 0.2461, 0, 0.2147], ["Se", "4i", 0.4169, 0, 0.641]], "relaxed_in": "r²SCAN", "starting_structure": "a calculated one from the Alexandria database"}, "ground_state": {"method": "r²SCAN", "program": "our DFT code", "energy_above_hull_meV_per_atom": 72, "magnetic_order": "none"}, "notes_on_the_results": {"notes": ["Within 1.5 eV of the Fermi level the density of states, per eV and atom and averaged over about 0.1 eV, is highest (0.81) at the lower end of that range. Within 1.5 eV of the Fermi level it is lowest (0.004) at the upper end of that range."]}, "run_times": {"this_property": ["Our DFT code, r²SCAN single point with density of states (12 atoms, 600 k-points, 3,240-point k-mesh for the density of states): 6.5 min on 16 vCPUs (Intel Xeon)."]}}